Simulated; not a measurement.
{"defect": "a vacancy of O", "passivant": "H", "place": "2.6 Å into the amorphous SiO₂ from interface 1, the upper (001) face of Si under SiO₂", "stack": "HfO₂/SiO₂ on Si(001) (model 2)", "series": ["H at the O vacancy of amorphous SiO₂ in a stack of HfO₂/SiO₂ on Si(001) (model 2), by its depth at interface 1, the upper (001) face of Si under SiO₂"], "model": "The clean cell has 289 atoms and is 10.9 × 10.9 Å in the plane. It repeats 16 Å of Si, 6 Å of amorphous SiO₂, 11 Å of amorphous HfO₂ and 6 Å of amorphous SiO₂, with no vacuum. The cell is a periodic stack of 16 Å of Si(001), at its own r²SCAN lattice in the plane, and 11 Å of amorphous HfO₂, of about 9.3 g/cm³, with 6 Å of amorphous SiO₂ between them on each side. The channel's two faces have 24 Si–O and 4 Si–H bonds, and 2 Si–Si between their own atoms. The film has just enough oxygen to close every shell. The learned potentials NEP89 and PET-MAD melted the film and cooled it over about 160 ps, with restraints that kept the faces' chosen bonds, the layers and a small dipole, and kept it from crystallising. It was chosen from several such quenches for a clean gap and a weak field in the channel, in r²SCAN. r²SCAN made and undid 48 defects in it, to let it settle, and relaxed its atoms and its period. A real interface has many local structures, and this is only one model. The disorder of so small a cell leaves a built-in field of about 0.6 V/nm in the film, in HSE06, which shifts its levels with depth.", "method": "Plane-wave PAW DFT in our DFT code, with waves that fade out about a cutoff of 510 eV and end at 561, the one k-point (¼, ¼, ¼) and 0.01 eV of Gaussian smearing. The meta-GGA r²SCAN and the screened hybrid HSE06 each relaxed all the atoms, at a fixed lattice. The learned potential PET-MAD, which knows no charge, relaxed 48 starts of the bare defect and 52 with the passivant, and proposed their forms. Rough neutral single points, and then the relaxed states' orbitals, suggested which charges could be stable with the Fermi level between about -1.6 and 2.7 eV on HSE06's scale below. No charge past ±4 was tried, nor past ±2 in a cell that differs from the clean one only by an O atom or an added H. r²SCAN relaxed the likeliest forms, and any that were built by rule, with the charge +2, +1 or 0 when bare and +3, +1, 0 or −1 with the passivant. In each charge that the bare defect or the passivated one held, it also relaxed any new form among the lowest two that another learned potential found from those forms and 32 or more distortions. For the bare and the passivated defect that search had two rounds, whose starts and forms are counted together, repeats included. The second had more and other distortions, and handed up to twice as many forms to r²SCAN. HSE06 relaxed the lowest of them, and further starts. Each charge's lowest state was then solved again with a free spin and a search for lower electronic states. A charge counts only if it stays at the defect, and its periodic images are removed by this study's own solution of Komsa and Pasquarello's model for layered dielectrics. The single points are only of the charges that HSE06 holds. So small a cell can't show a shallow level. A layer's band edges are calculated apart, in the same functional on a k-mesh, and lined up by the potential at its inner atoms. They are the bulk material's, and lack a thin layer's confinement, though a monolayer's are those of the lone sheet. A crystal's have r²SCAN's shift from spin–orbit coupling, which nothing else has, and a glass's lie in the tails of its bands. No energy has vibrations or temperature.", "known_errors": "Against 10 measured activation energies of H₂'s reaction with dangling bonds and of the H's loss, with zero-point terms, HSE06 was 0.35 eV off on average (16% of their size). That missed our marks, but beat predicting no change between like cases. The others' mean misses were: HISS 0.36 eV (17%), r²SCAN 0.39 eV (18%). At the Si and Ge of a channel, its barriers counted from H₂ in the gas were on average 0.33 eV too low (21%), and its energies to free an H atom 0.48 eV too high (18%). Some of the measured barriers count from H₂ dissolved in the oxide, which could move that first error by 0.1 eV (6%) either way. Those are all in Si, SiGe, SiC or SiO₂, and no other material's, passivant's or step's energy was checked. r²SCAN's anharmonic X–H stretches were on average 2.6% from 12 measured ones, some of them on free surfaces. That failed our check, as it did no better between like cases than predicting no change. Against 10 measured levels of dangling bonds at Si and SiC under SiO₂, HSE06 was 0.58 eV off on average (28% of the gap). That failed our check, as it did no better between like cases than predicting no change. On Si its +1/0 levels were on average 0.31 eV too low (28%), and its 0/−1 levels 0.13 eV too high (12%). On SiC those of a C adatom over a second-layer C, which may not be the measured centre, were 2.01 eV too high (62%). Against 46 measured levels of main-group defects in bulk crystals, placed in the middle of such stacks' channels, HSE06 gave a value for 43, and was 0.13 eV off on average (7% of the gap). That missed our marks, but beat predicting no change between like cases. Against 24 measured levels of transition metals placed likewise, HSE06 was 0.18 eV off on average (13% of the gap). That passed our check. Against 9 measured levels in insulators, which are less surely assigned, HSE06 gave a value for 7, and was 0.54 eV off on average (8% of the insulator's calculated gap), mostly too low. That missed our marks, but beat predicting no change between like cases. Against 36 measured valence offsets at insulators, HSE06 was 0.73 eV off on average (36% of their size), mostly too low. That missed our marks, but beat predicting no change between like cases. HSE06's isotropic hyperfine couplings were a median of 22% from 9 measured ones. That missed our marks, but beat predicting no change between like cases. This stack's HSE06 barrier for holes from Si into amorphous SiO₂, as a mean over its interfaces, is 0.63 eV (14%) under the median of 4 laboratories' measurements. This stack's HSE06 barrier for holes from amorphous HfO₂ into amorphous SiO₂, as a mean over its interfaces, is 0.32 eV (32%) under the median of 2 laboratories' measurements. This stack's HSE06 barrier for electrons from the valence edge of Si into amorphous SiO₂, as a mean over its interfaces, is 0.60 eV (14%) under the median of 2 laboratories' measurements. A 4×4 k-mesh moved r²SCAN's formation energies of seven defects by up to 0.03 eV (about 1%) in a stack on Si that is 12 Å wide, and a Si vacancy's by 0.18 eV (about 5%) in one of 11 Å. The search for forms had one round unless the method says two, and it can miss a lower one, above all in a glass. After one round, a harder search put some charge over 0.1 eV lower in r²SCAN in 18 of 70 random defects, by 0.55 eV on average (19% of those formation energies) and up to 1.3. After two, a third round did so in 8 of 50 others, by 0.47 eV on average (23% of those formation energies) and up to 1.0. A state with fewer than two unpaired electrons had our DFT code's light search for lower electronic states, and its standard one lowered none of 180 such states. In 139 defects, VASP's r²SCAN levels on the same structures differed by 0.02 eV on average (0.8% of the first layer's HSE06 gap). In 73 cases drawn at random, a wider search from another seed found a passivated form over 0.1 eV lower in r²SCAN for 21, by up to 3.44 eV (74% of its binding energy). In 69 cases, VASP's r²SCAN binding energy on the same structures differed by 0.03 eV on average (0.5%).", "notes": ["The lone interstitial: In HSE06's charge +1 it brings the new bonds O171–Hf250 and O245–H290. In HSE06's charge −1 it brings the new bond Si218–H290.", "Bare: The defect may have further levels in its own layer's wider gap, since a charge whose orbital lies in the bands of Si can't be kept on it here.", "Bare: At a level outside the gap of Si, one of the two charges would in time give its carrier to those bands. It stays at the defect here, since this thin cell's gap is wider or its own atoms hold it.", "With the passivant: The defect may have further levels in its own layer's wider gap, since a charge whose orbital lies in the bands of Si can't be kept on it here."], "conventions": "Edges, levels and orbitals count from each functional's own valence edge of Si, where that layer comes nearest to the bare defect, though a lone interstitial inside that layer counts from the edge at its own place. A built-in field makes that edge vary with depth, which moves any energy that changes the charge. A binding energy is what it takes to remove the passivant, and a reaction energy is negative where passivation gives energy off. An energy at an edge or at mid-gap has the Fermi level there in Si, and each defect in its lowest held charge. Atoms keep their numbers in the clean stack, added ones follow those, and z runs across the layers. Each near atom is at its periodic image nearest the defect, so a bond may cross the cell's edge. An IAO charge is an atom's charge in our DFT code's intrinsic atomic orbitals.", "band_edges_eV": {"HSE06": {"Si": {"valence": 0.0, "conduction": 1.13}, "amorphous SiO₂": {"valence": -3.92, "conduction": 3.55}, "amorphous HfO₂": {"valence": -3.32, "conduction": 2.24}}, "HISS": {"Si": {"valence": 0.0, "conduction": 1.41}, "amorphous SiO₂": {"valence": -4.44, "conduction": 4.11}, "amorphous HfO₂": {"valence": -3.77, "conduction": 2.59}}, "TASK": {"Si": {"valence": 0.0, "conduction": 1.0}, "amorphous SiO₂": {"valence": -3.68, "conduction": 4.81}, "amorphous HfO₂": {"valence": -3.05, "conduction": 2.27}}, "r²SCAN": {"Si": {"valence": 0.0, "conduction": 0.76}, "amorphous SiO₂": {"valence": -3.31, "conduction": 3.05}, "amorphous HfO₂": {"valence": -2.78, "conduction": 1.67}}, "G₀W₀ from HSE06, in the bulk crystal, on HSE06's scale, with no like correction to the defect's levels": {"known_error": "G₀W₀'s edges aren't shown to be better than the hybrids'. It has no vertex terms or vibrations, its gap of Si is 1.41 eV, or 26% over the 1.12 measured at room temperature, and a start from r²SCAN made seven crystals' gaps 6 to 15% narrower.", "Si": {"valence": -0.55, "conduction": 0.86}}}, "binding_energy_eV": {"against a free H atom": {"with both in charge +1": {"HSE06": 4.18, "HISS": 4.26, "r²SCAN": 4.19}, "with both in charge 0": {"HSE06": 2.58, "HISS": 2.74, "r²SCAN": 2.71}, "at the valence edge": {"HSE06": 2.92, "HISS": 3.27, "r²SCAN": 2.71}, "at mid-gap": {"HSE06": 2.58, "HISS": 2.74, "r²SCAN": 2.71}, "at the conduction edge": {"HSE06": 2.82, "HISS": 2.89, "r²SCAN": 2.75}}, "against interstitial H, as found at one place 2.7 Å into the amorphous SiO₂": {"at the valence edge, where HSE06 gives that the charge +1": {"HSE06": 0.05, "r²SCAN": 0.13}, "at mid-gap, where HSE06 gives that the charge +1": {"HSE06": 0.28, "r²SCAN": 0.49}, "at the conduction edge, where HSE06 gives that the charge −1": {"HSE06": 0.25, "r²SCAN": 0.15}}}, "reaction_energy_at_mid-gap_eV": {"exchanging atoms with H₂ molecules": {"HSE06": -0.31, "HISS": -0.47, "r²SCAN": -0.38}}, "effect on the gap of Si": {"bare, it is neutral across the gap; with the passivant, it has a deep level in the gap": ["HSE06", "HISS", "TASK", "r²SCAN"]}, "lowest_held_charges_as_the_Fermi_level_rises_through_that_gap": {"bare": {"HSE06": ["0"], "HISS": ["0"], "TASK": ["0"], "r²SCAN": ["0"]}, "passivated": {"HSE06": ["+1", "0", "−1"], "HISS": ["+1", "0", "−1"], "TASK": ["+1", "0", "−1"], "r²SCAN": ["0", "−1"]}}, "charge_transition_levels_eV": {"bare": {"+2/+1, which are never the lowest together in HSE06": {"HSE06": -0.6, "HISS": -0.59, "TASK": -0.79, "r²SCAN": -0.91}, "+2/0": {"HSE06": -0.93, "HISS": -0.79, "TASK": -1.1, "r²SCAN": -1.2}, "+1/0, which are never the lowest together in HSE06": {"HSE06": -1.26, "HISS": -0.98, "TASK": -1.41, "r²SCAN": -1.49}}, "passivated": {"+1/0": {"HSE06": 0.34, "HISS": 0.54, "TASK": 0.01, "r²SCAN": -0.01}, "0/−1": {"HSE06": 0.89, "HISS": 1.25, "TASK": 0.99, "r²SCAN": 0.72}}}, "agreement_of_the_functionals": {"spread_of_the_binding_energy_at_mid-gap": "0.16 eV, or 6% of HSE06's binding energy", "all_give_the_reaction_with_the_elements_one_sign": true}, "bare_at_mid-gap_in_HSE06": [{"charge": "0", "net_spin_moment_mu_B": 0, "atoms": [{"atom": "Si176", "bonds_angstrom": {"O173": 1.645, "O107": 1.648, "O165": 1.669}, "bond_angles_degrees": [102.7, 103.9, 104.5], "iao_charge": 1.35, "iao_charge_in_the_clean_stack": 1.83}, {"atom": "Si146", "bonds_angstrom": {"O283": 1.638, "O105": 1.644, "O229": 1.659}, "bond_angles_degrees": [102.7, 109.5, 110.0], "iao_charge": 1.42, "iao_charge_in_the_clean_stack": 1.85}], "distances_across_the_defect_angstrom": {"Si176–Si146": 2.64}, "largest_move_of_a_host_atom_angstrom": {"within 5 Å": 0.34, "beyond": 0.14}, "included_correction_for_periodic_images_eV": 0.0}], "passivated_in_HSE06": [{"charge": "+1", "net_spin_moment_mu_B": 0, "atoms": [{"atom": "H290", "bonds_angstrom": {"Si176": 1.477}, "iao_charge": -0.22}, {"atom": "Si176", "bonds_angstrom": {"H290": 1.477, "O173": 1.62, "O107": 1.626, "O165": 1.635}, "bond_angles_degrees": [106.0, 108.5, 108.7, 110.3, 110.3, 112.8], "iao_charge": 1.59, "iao_charge_in_the_clean_stack": 1.83}, {"atom": "Si146", "bonds_angstrom": {"O283": 1.556, "O105": 1.559, "O229": 1.58}, "bond_angles_degrees": [112.7, 121.0, 126.3], "iao_charge": 1.89, "iao_charge_in_the_clean_stack": 1.85}], "distances_across_the_defect_angstrom": {"Si176–Si146": 4.4}, "new_bonds_angstrom": {"Si176–H290": 1.48}, "largest_move_of_a_host_atom_angstrom": {"within 5 Å": 0.76, "beyond": 0.16}, "included_correction_for_periodic_images_eV": 0.03}, {"charge": "0", "net_spin_moment_mu_B": 1, "atoms": [{"atom": "H290", "bonds_angstrom": {"Si176": 1.463}, "iao_charge": -0.17}, {"atom": "Si176", "bonds_angstrom": {"H290": 1.463, "O173": 1.631, "O107": 1.632, "O165": 1.641}, "bond_angles_degrees": [104.3, 109.4, 109.5, 110.2, 110.6, 112.7], "iao_charge": 1.56, "iao_charge_in_the_clean_stack": 1.83}, {"atom": "Si146", "bonds_angstrom": {"O283": 1.644, "O105": 1.647, "O229": 1.652}, "bond_angles_degrees": [102.7, 109.8, 118.3], "iao_charge": 1.38, "iao_charge_in_the_clean_stack": 1.85}], "distances_across_the_defect_angstrom": {"Si176–Si146": 4.97}, "new_bonds_angstrom": {"Si176–H290": 1.46}, "largest_move_of_a_host_atom_angstrom": {"within 5 Å": 1.31, "beyond": 0.16}, "hirshfeld_spins": {"Si146": 0.67}, "hyperfine_couplings_MHz": [{"atom": "Si146", "isotope": "Si-29", "isotropic": -1146.9, "principal_values": [-1256.6, -1092.4, -1091.6]}, {"atom": "O229", "isotope": "O-17", "isotropic": -99.4, "principal_values": [-117.1, -91.0, -90.0]}, {"atom": "O283", "isotope": "O-17", "isotropic": -75.1, "principal_values": [-101.8, -62.5, -61.0]}, {"atom": "O105", "isotope": "O-17", "isotropic": -44.2, "principal_values": [-68.5, -32.4, -31.6]}], "localised_orbitals": [{"eV": -0.65, "spin": "up", "filling": 1.0, "share_on_the_near_atoms": 0.52, "largest_shares": {"Si146": 0.32, "O105": 0.06, "O283": 0.06}}], "included_correction_for_periodic_images_eV": 0.0, "near_atoms_angstrom": {"H290": [-0.09, -0.29, -0.12], "Si176": [0.03, -1.73, 0.11], "O173": [1.33, -2.05, 1.04], "O165": [-1.25, -2.24, 1.01], "O107": [0.16, -2.53, -1.31], "O104": [-2.35, 0.97, -1.39], "O105": [0.5, 2.62, -1.44], "O283": [1.15, 2.66, 1.17], "O229": [-1.49, 2.86, 0.17], "Si146": [0.11, 3.24, 0.04], "O97": [2.01, -1.03, -2.37], "O253": [-3.11, -0.42, 1.06], "O233": [-0.52, 0.01, 3.3], "Si96": [0.83, -2.09, -2.76], "Si196": [-2.85, 2.25, -0.5], "Si131": [-2.76, -1.92, 1.49], "Si93": [-2.56, 0.17, -2.82], "Si201": [2.85, -2.62, 1.23], "Si87": [-0.8, -0.96, -4.05]}}, {"charge": "−1", "net_spin_moment_mu_B": 0, "atoms": [{"atom": "H290", "bonds_angstrom": {"Si146": 1.467}, "iao_charge": -0.18}, {"atom": "Si176", "bonds_angstrom": {"O107": 1.757, "O165": 1.781, "O173": 1.802}, "bond_angles_degrees": [87.2, 94.9, 103.7], "iao_charge": 0.84, "iao_charge_in_the_clean_stack": 1.83}, {"atom": "Si146", "bonds_angstrom": {"H290": 1.467, "O283": 1.632, "O105": 1.64, "O229": 1.643}, "bond_angles_degrees": [103.8, 106.4, 107.7, 109.5, 111.1, 118.0], "iao_charge": 1.58, "iao_charge_in_the_clean_stack": 1.85}, {"atom": "Hf148", "bonds_angstrom": {"O128": 1.959, "O230": 1.965, "O175": 2.035, "O143": 2.121, "O251": 2.207, "O219": 2.325}, "iao_charge": 1.57, "iao_charge_in_the_clean_stack": 1.58}, {"atom": "O278", "bonds_angstrom": {"Hf231": 1.93, "Hf190": 2.05}, "bond_angles_degrees": [111.4], "iao_charge": -0.75, "iao_charge_in_the_clean_stack": -0.74}], "distances_across_the_defect_angstrom": {"Si176–Si146": 4.6}, "new_bonds_angstrom": {"Si146–H290": 1.47, "O173–Hf231": 2.29}, "broken_bonds_angstrom": {"Hf148–O278": 3.0}, "largest_move_of_a_host_atom_angstrom": {"within 5 Å": 1.3, "beyond": 0.38}, "localised_orbitals": [{"eV": 0.03, "spin": "both", "filling": 1.0, "share_on_the_near_atoms": 0.87, "largest_shares": {"Si176": 0.58, "O107": 0.1}}], "included_correction_for_periodic_images_eV": -0.01}], "hydrogen's_vibrations_in_r²SCAN": {"charge": "0", "stretches_with_only_that_bond's_atoms_moving_per_cm": [{"bond": "Si176–H290", "length_angstrom": 1.464, "with_H": {"harmonic": 2321, "anharmonic_fundamental": 2257}, "with_D": {"harmonic": 1670, "anharmonic_fundamental": 1637}}], "harmonic_modes_of_its_H_with_all_other_atoms_held_per_cm": [811, 846, 2284], "their_zero_point_energy_eV": {"H": 0.244, "D": 0.173}}, "higher_forms_with_the_passivant": {"charge +1": {"r²SCAN": [{"eV_higher": 0.28, "net_spin_moment_mu_B": 0, "new_bonds_angstrom": {"Si176–H290": 1.47}}, {"eV_higher": 1.16, "net_spin_moment_mu_B": 0, "new_bonds_angstrom": {"Si146–Si176": 2.64, "O229–H290": 0.98}}, {"eV_higher": 1.51, "net_spin_moment_mu_B": 0, "new_bonds_angstrom": {"O105–H290": 0.98, "Si146–Si176": 2.63}}, {"eV_higher": 1.61, "net_spin_moment_mu_B": 0, "new_bonds_angstrom": {"O173–H290": 0.98}}, {"eV_higher": 1.67, "net_spin_moment_mu_B": 0, "new_bonds_angstrom": {"O165–H290": 0.99}}, {"eV_higher": 2.76, "net_spin_moment_mu_B": 0, "new_bonds_angstrom": {"O173–Hf231": 2.57, "Si176–O220": 1.8, "O283–H290": 0.97}, "broken_bonds_angstrom": {"O138–Hf250": 3.02, "Si146–O283": 2.99}}]}, "charge 0": {"r²SCAN": [{"eV_higher": 0.13, "net_spin_moment_mu_B": 1, "new_bonds_angstrom": {"Si146–H290": 1.47}}, {"eV_higher": 0.27, "net_spin_moment_mu_B": 1, "new_bonds_angstrom": {"Si176–H290": 1.46}}]}, "charge −1": {"r²SCAN": [{"eV_higher": 0.08, "net_spin_moment_mu_B": 0, "new_bonds_angstrom": {"Si146–H290": 1.47, "O171–Hf250": 2.49, "Si176–Hf231": 2.84}, "broken_bonds_angstrom": {"O179–Hf250": 2.9}}, {"eV_higher": 0.35, "net_spin_moment_mu_B": 0, "new_bonds_angstrom": {"Si146–H290": 1.46, "O173–Hf231": 2.35}}, {"eV_higher": 0.71, "net_spin_moment_mu_B": 0, "new_bonds_angstrom": {"Si176–H290": 1.46}}, {"eV_higher": 0.98, "net_spin_moment_mu_B": 0, "new_bonds_angstrom": {"Si176–H290": 1.46}}]}}, "run_times": ["r²SCAN relaxation in our DFT code (289 atoms): 183 s on 16 vCPUs (AMD EPYC).", "search of the defect's forms with the learned potential PET-MAD, 6 runs (288 to 290 atoms): 286 to 906 s each on 16 vCPUs (AMD EPYC, Intel Xeon).", "r²SCAN single point with a search for lower states in our DFT code (289 atoms): 187 s on 32 vCPUs (AMD EPYC).", "r²SCAN rough single points on the proposed forms in our DFT code, 15 runs (288 to 290 atoms): 125 to 488 s each on 16 vCPUs (AMD EPYC, AMD EPYC 9755, Intel Xeon, Intel Xeon 6975P-C).", "r²SCAN relaxation in our DFT code, 70 runs (288 to 290 atoms): 15 to 49 s each on one H100.", "relaxations with a learned potential, and not DFT, 18 runs (288 to 290 atoms): 7 to 18 s each on one shared H100.", "r²SCAN single point with a search for lower states in our DFT code, 9 runs (288 to 290 atoms): 20 to 42 s each on one H100.", "HSE06 relaxation in our DFT code (289 atoms): 627 s on 32 vCPUs (AMD EPYC).", "HSE06 single point with a search for lower states in our DFT code (289 atoms): 73 s on one H200.", "HSE06 relaxation in our DFT code, 10 runs (288 to 290 atoms): 28 to 166 s each on one H100.", "HSE06 single point with a search for lower states in our DFT code, 9 runs (288 to 290 atoms): 68 to 95 s each on one H100.", "HISS single point with a search for lower states in our DFT code, 6 runs (288 to 289 atoms): 82 to 103 s each on one H100.", "HISS single point with a search for lower states in our DFT code (289 atoms): 122 s on one H200.", "TASK single point with a search for lower states in our DFT code, 6 runs (288 to 289 atoms): 20 to 33 s each on one H100.", "TASK single point with a search for lower states in our DFT code (289 atoms): 224 s on 32 vCPUs (AMD EPYC).", "r²SCAN displacements of hydrogen in our DFT code, which needed a larger machine: 2,712 s on 16 vCPUs (Intel Xeon 6975P-C).", "r²SCAN displacements of hydrogen in our DFT code (289 atoms): 1,047 s on 32 vCPUs (Intel Xeon)."]}